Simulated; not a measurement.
{"formula": "CsZnSbTe3", "space_group": "Cmcm", "property": "orbital make-up of the electronic states", "method": {"name": "r²SCAN+rVV10, with Löwdin's projections of the states", "program": "our DFT code", "known_error": "In our tests on 61 crystals, our DFT code and VASP agreed within 0.05 eV on a centre and 1 point on a share nine times in ten, but another choice of orbitals often changes a share by 10 to 60% of itself, and typically moves a centre by 0.1 eV, or by 0.3 for an early metal's d and 0.7 for a metal's p."}, "notes": ["Our DFT code projects the states on free atoms' orbitals, made orthogonal by Löwdin's method, and our own script averages over energy, so counts and shares are approximate.", "A shell's centre is the mean energy of the middle 80% of its filled states, over all its element's atoms, and its marks are the means around their 10% and 90% points. Its count includes its share of the bonds, so a formally empty shell has one too.", "In our tests against measurement (in arXiv:1505.05245 and arXiv:2007.11150), r²SCAN put the d states of Zn and Cd 1.6 to 3.2 eV too high.", "Energies are from the Fermi level, and states are counted down to −17 eV. A shell may have gaps between its marks, so its centre is a mean and needn't be a level. Weight in a distant band can pull a mark far out, and the centre too.", "Densities of states are of both spins, and are converged to about 5%, except beside narrow peaks and in dips. Those at the Fermi level are averaged over about 0.1 eV, so beside a steep edge they take in its tail.", "The empty d shell of Cs isn't projected on, though those of Ca, Sr and Ba are. So the other atoms' figures take in part of that weight, and can read up to about a fifth higher than they would beside one of those three.", "The rest of the states lies in shells that aren't named, such as most elements' outer s, or in no orbital, as between the atoms. Most metals' empty p shells aren't projected on, so their neighbours' counts and shares take in part of that weight.", "These states are calculated without spin–orbit coupling, which would split Cs 5p, Sb 5p and Te 5p."], "caution": "The crystal's structure or ground state is in some doubt; see the notes after the results.", "values": {"filled_shells": {"Cs 5p": {"electrons_per_atom": 6.0, "centre_eV": -8.9, "lower_mark_eV": -9.1, "upper_mark_eV": -8.7}, "Zn 3d": {"electrons_per_atom": 10.0, "centre_eV": -7.07, "lower_mark_eV": -7.2, "upper_mark_eV": -7.0}, "Sb 5s": {"electrons_per_atom": 1.9, "centre_eV": -8.79, "lower_mark_eV": -12.3, "upper_mark_eV": -1.7}, "Sb 5p": {"electrons_per_atom": 2.7, "centre_eV": null, "lower_mark_eV": null, "upper_mark_eV": -2.1}, "Te 5s": {"electrons_per_atom": 1.9, "centre_eV": -10.9, "lower_mark_eV": -12.2, "upper_mark_eV": -7.2}, "Te 5p": {"electrons_per_atom": 4.7, "centre_eV": -2.24, "lower_mark_eV": -5.1, "upper_mark_eV": -0.9}}, "states_at_the_fermi_level_per_eV_per_atom": 0.032, "mean_states_per_eV_per_atom_in_ranges_from_the_fermi_level": {"−1.5 to 0 eV": 0.66, "−0.3 to 0 eV": 0.057, "0 to 0.3 eV": 0.024, "0 to 1.5 eV": 0.071}, "shares_at_the_fermi_level_percent": {"Te 5p": 45, "Sb 5p": 31, "Sb 5s": 10, "Te 5s": 2, "the rest": 11}, "states_at_the_fermi_level_per_eV_per_atom_of_its_element": {"Zn 3d": 0.001, "Sb 5s": 0.02, "Sb 5p": 0.06, "Te 5s": 0.002, "Te 5p": 0.029}}, "structure": {"cell": {"a": 4.399, "b": 16.523, "c": 11.623}, "sites": [["Cs", "4c", 0, 0.2587, 0.25], ["Zn", "4c", 0, 0.5473, 0.25], ["Sb", "4a", 0, 0, 0], ["Te", "4c", 0, 0.9495, 0.25], ["Te", "8f", 0, 0.375, 0.5511]], "relaxed_in": "r²SCAN+rVV10", "starting_structure": "a calculated one, made by putting other elements into a structure from the Materials Project or the Crystallography Open Database and relaxing it with the learned potential PET-OMat"}, "ground_state": {"method": "r²SCAN+rVV10", "program": "our DFT code", "energy_above_hull_meV_per_atom": 0, "magnetic_order": "none"}, "notes_on_the_results": {"notes": ["Part of Sb 5p lies far down, among the s bands, which pull its lower mark down to −10.0 eV, and can pull its centre too, which comes out at −4.09 eV, so neither is given as a value.", "Within 1.5 eV of the Fermi level the density of states, per eV and atom and averaged over about 0.1 eV, is highest (1.51) at −1.30 eV. It stays above half of that from −1.73 to −0.93 eV, which reaches beyond those 1.5 eV. Within 1.5 eV of the Fermi level it is lowest (0.015) at +0.05 eV.", "The remaining notes are on the crystal's structure and ground state.", "The ground state's bands, in r²SCAN+rVV10, touch or overlap only slightly, and that functional can close a real gap."]}, "run_times": {"this_property": ["Our DFT code, r²SCAN+rVV10 single point with density of states (12 atoms, 192 k-points, 1,536-point k-mesh for the density of states): 57 s on 16 vCPUs (AMD EPYC)."]}}